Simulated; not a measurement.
{"formula": "Mn4Fe2Sb3", "space_group": "P-4m2", "property": "Bader charges", "method": {"name": "r²SCAN, with Bader's analysis of the density", "program": "our DFT code", "known_error": "In our tests on over 100 crystals, our DFT code's and VASP's mean charges of an element differed by 0.01 e in the median, and by about 0.3 e at most, in perchlorates, where our DFT code's match a calculation with all the electrons."}, "notes": ["Sites are numbered by element in the order of the structure's list, and are given only where an element's atoms differ by 0.05 e or more.", "A Bader charge is not an oxidation state: in a salt it's usually smaller, and in an alloy it also counts how the atoms share the space.", "Our own script averages the atoms' charges, and gives any maximum of the density on a bond between two like atoms of a non-metal or metalloid to those atoms.", "Electrons between the atoms, as in an electride, count as an atom's unless the density has a maximum there.", "The values leave out spin–orbit coupling.", "The remaining notes are on the crystal's structure and ground state.", "r²SCAN puts the magnetic metals Cr, Fe and Co too low in energy beside many of their compounds, so one that has been made can seem unstable, most of all where that element is among its competing phases.", "In square sheets of Fe in tetrahedra, r²SCAN gives moments that are too large, and often a gap. Real crystals with such sheets are mostly metals, with smaller moments or, as in FeSe and LiFeAs, no magnetic order.", "r²SCAN can give a metal moments that are too large, or that the real one lacks, and can choose the wrong order.", "r²SCAN's large moments on Mn made several metals' volumes over 5% too large in our tests."], "caution": "The crystal's structure or ground state is in some doubt; see the notes after the results.", "values": {"mean_charges_e": {"Mn": 0.62, "Fe": 0.08, "Sb": -0.88}, "charges_of_unlike_sites_e": {"Mn1": 0.4, "Mn2": 0.72, "Mn3": 0.67, "Mn4": 0.67, "Fe1": 0.11, "Fe2": 0.11, "Fe3": 0.05, "Sb1": -0.9, "Sb2": -0.9, "Sb3": -0.82}, "mean_basin_volumes_Å3": {"Mn": 13.3, "Fe": 13.4, "Sb": 26.8}}, "structure": {"cell": {"a": 4.028, "c": 19.817}, "sites": [["Mn", "2e", 0, 0, 0.3327], ["Mn", "2g", 0, 0.5, 0.0985], ["Mn", "2g", 0, 0.5, 0.4325], ["Mn", "2g", 0, 0.5, 0.7672], ["Fe", "1a", 0, 0, 0], ["Fe", "1b", 0.5, 0.5, 0], ["Fe", "2f", 0.5, 0.5, 0.3327], ["Sb", "2g", 0, 0.5, 0.2388], ["Sb", "2g", 0, 0.5, 0.5735], ["Sb", "2g", 0, 0.5, 0.9089]], "relaxed_in": "r²SCAN", "starting_structure": "a calculated one from the Alexandria database"}, "ground_state": {"method": "r²SCAN", "program": "our DFT code", "energy_above_hull_meV_per_atom": 59, "magnetic_order": "antiferromagnetic", "kind_of_order_is_decided_in_this_method": false}, "notes_on_the_results": {"notes": ["The remaining notes are on the crystal's structure and ground state.", "The magnetic order is undecided, since the lowest states are too close to rank with confidence."]}, "run_times": {"this_property": ["Our DFT code, r²SCAN single point with Bader charges (36 atoms, 144 k-points, spin-polarised): 2.5 min on 16 vCPUs (AMD EPYC)."]}}